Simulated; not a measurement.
{"material": "amorphous SiO₂/largely crystalline HfO₂ with an oxide layer of 50% B and 50% Mo", "family": "dipole layers between amorphous silica and largely crystalline hafnia", "design": {"dopant": "Mo", "codopant": "B", "share": 50}, "added_cations_1e14_per_cm2": {"B": 3.63, "Mo": 3.63}, "method": "Learned potentials made this structure. NEP89 quenched the two films, and PET-MAD relaxed them, and then, with every mass set to 25 u, melted the middle of the stack at 5000 K, held it at 3200 K for 4.5 ps, cooled it to 1400 K in 9 ps and then to 100 K, and relaxed it. r²SCAN at 500 eV (PAW, Γ point, dipole correction) then relaxed it for up to 12 steps, towards 0.12 eV/Å. Atoms tagged 0 stayed where the potentials put them, and those tagged 2 moved as one body. The undoped stacks' and crystalline oxides' values were calculated beforehand in the DFT code, with the same PAW files. A threshold shift is the vacuum step of a blank, which is the same stack with a layer of HfO₂, less this stack's.", "check_against_measurements": "This method missed its check: for six elements, differences between mean shifts were 0.32 V off, where 0.25 was allowed and predicting no change gives 0.44. That supports a large change's direction, and not its size. The other quantities are unchecked. No measured shift was compared for B. No measured shift was compared for Mo.", "limits": "There is no silicon channel, gate metal or fixed charge, and the layer was put at the interface by hand. The potentials have no explicit long-range electrostatics. PET-MAD's energies favour large dipoles more than r²SCAN's do, so it probably exaggerates differences between layers. The slab's free faces can set its gap. The melt's height is fixed by an assumed volume for each oxide, which the added thickness mostly repeats.", "note": "This is one small glass. Its step scatters from glass to glass by 0.6 to 1.2 V, depending on the layer, so only the mean of many is a prediction. A state's shares are as the DFT code divides it among the atoms, and another division would give other shares.", "zero_of_the_shifts": "The blank only adds HfO₂ to HfO₂, which should shift nothing, yet its vacuum step lies 0.26 ± 0.05 V from that of the stack with no layer, for an unknown cause. So the zero of these shifts is unsure by about that much, and those from the blank were mostly more negative than the measured ones. This layer's mean shift is negative from the blank and positive from the stack with no layer, so the calculation doesn't show which way it moves a threshold.", "threshold_shift_of_all_cells_V": {"mean": -0.224, "standard_error": 0.072, "cells": 122, "mean_from_the_stack_with_no_layer": 0.048}, "r2SCAN": {"vacuum_step_hafnia_less_silica_eV": 0.038, "slab_gap_eV": 1.135, "highest_filled_state_shares": {"Si": 0.0, "O": 0.95, "Hf": 0.04, "Mo": 0.0, "B": 0.0}, "lowest_empty_state_shares": {"Si": 0.01, "O": 0.39, "Hf": 0.01, "Mo": 0.57, "B": 0.01}, "threshold_shift_V": -1.456, "largest_force_left_eV_per_angstrom": 0.182, "dopants": {"B": {"effective_coordination_number": 2.96, "oxygen_bond_angstrom": 1.365, "share_of_its_oxygens_on_Si": 0.2, "share_of_its_oxygens_on_Hf": 0.4}, "Mo": {"effective_coordination_number": 4.29, "oxygen_bond_angstrom": 1.799, "share_of_its_oxygens_on_Si": 0.22, "share_of_its_oxygens_on_Hf": 0.61}}, "Si_O_Si_bridges": 44, "oxygens_on_one_Si": 8, "O_O_bonds": 0}, "structure_from_the_learned_potentials": {"cell_angstrom": [10.5, 10.5, 30.0], "elements": "Si O O Si Si Si Si O O Si Si O Si O O O O O O Si O O Si O O O O Si O Si O Si O O O O O O Si O O O Si O Si O Si Si O Si O Si Si O O Si O O O O O O O Si O Si O O O O O O O O O Hf Hf Hf O O O Hf O Hf O Hf O Hf Hf Hf O O O Hf O O Hf Hf O O Hf Hf O O O Hf O O Hf O O Hf O O O O O Hf Hf O O Hf O O Hf O O Hf Hf O O O O O O O O O O O Hf O O O O O O O O O Mo B B O O O Mo O Mo O O O B Mo B O O O O O", "tags": "00011000001101010111011001100101111101110100111110001101111001001010101012121222221222212211211211212121112211121121212211221222211121121121112211111111111111111111111111", "positions_angstrom": [[0.76, 0.581, 6.047], [4.452, 4.374, 8.213], [8.65, 3.185, 6.936], [3.818, 3.262, 12.132], [9.449, 5.085, 10.593], [4.683, 7.5, 6.746], [5.706, 1.906, 6.139], [0.191, 9.733, 6.754], [2.17, 0.05, 5.394], [8.631, 1.666, 6.347], [6.83, 6.784, 10.841], [2.74, 5.727, 9.519], [9.533, 9.768, 7.896], [9.373, 2.241, 13.667], [4.379, 6.017, 6.134], [1.815, 6.988, 12.312], [1.183, 1.844, 6.972], [1.629, 0.077, 10.953], [9.52, 3.929, 11.712], [6.834, 0.038, 13.933], [5.341, 3.475, 5.875], [4.114, 9.983, 11.622], [6.253, 3.016, 14.085], [3.704, 10.429, 7.649], [3.813, 7.754, 8.102], [1.239, 1.813, 18.495], [0.201, 6.079, 10.566], [9.352, 4.511, 7.54], [2.787, 3.875, 6.236], [9.02, 3.724, 13.234], [4.206, 8.718, 5.756], [9.598, 0.696, 13.318], [10.168, 10.024, 9.331], [7.443, 3.959, 13.502], [8.447, 10.233, 13.93], [6.455, 0.122, 12.33], [7.197, 1.58, 5.597], [6.483, 8.298, 11.341], [3.292, 4.241, 9.302], [8.243, 6.054, 11.144], [8.646, 0.603, 7.589], [4.023, 3.685, 10.604], [1.56, 3.396, 7.184], [2.054, 3.38, 8.729], [3.188, 7.273, 9.517], [3.232, 4.722, 12.715], [0.887, 7.424, 11.03], [3.092, 0.661, 11.154], [4.016, 7.428, 10.918], [7.62, 7.162, 7.895], [9.89, 1.242, 5.354], [4.726, 0.668, 8.68], [5.699, 9.748, 11.201], [2.929, 1.923, 12.19], [8.622, 8.436, 7.892], [0.103, 10.104, 10.854], [6.852, 6.788, 9.245], [3.711, 1.279, 9.782], [5.17, 2.978, 12.902], [9.582, 4.357, 9.136], [0.354, 4.46, 6.904], [10.416, 8.613, 11.496], [4.675, 0.869, 5.42], [4.265, 4.461, 6.589], [5.739, 10.232, 9.618], [3.661, 10.243, 6.024], [1.78, 8.028, 9.81], [8.454, 5.859, 7.311], [1.171, 8.036, 14.33], [5.608, 1.663, 7.756], [5.958, 9.666, 14.907], [6.298, 7.531, 7.008], [4.179, 2.884, 18.37], [6.73, 1.647, 24.644], [5.409, 8.778, 21.047], [5.292, 1.646, 23.118], [3.021, 1.356, 17.712], [0.048, 5.141, 23.114], [6.404, 10.394, 22.831], [9.175, 5.14, 24.582], [3.879, 6.901, 22.639], [0.042, 1.645, 23.115], [3.384, 8.256, 17.337], [5.29, 8.647, 23.124], [3.877, 10.399, 22.636], [7.878, 10.394, 24.216], [9.137, 3.385, 22.631], [2.1, 6.617, 20.615], [7.88, 6.893, 24.216], [7.881, 3.39, 24.214], [0.003, 1.255, 20.951], [5.941, 8.698, 18.622], [3.919, 8.651, 24.596], [4.47, 3.404, 20.431], [5.646, 3.549, 15.489], [9.13, 6.895, 22.632], [2.717, 0.042, 20.967], [5.735, 10.389, 19.716], [1.478, 8.646, 24.643], [2.546, 2.894, 16.149], [2.628, 6.895, 24.221], [1.134, 3.461, 20.129], [6.413, 3.394, 22.823], [5.857, 0.693, 17.798], [6.494, 3.232, 19.431], [8.001, 4.493, 18.953], [1.164, 3.393, 22.823], [6.736, 5.141, 24.644], [6.107, 2.708, 17.434], [6.618, 4.845, 17.487], [0.738, 9.62, 16.084], [2.629, 3.393, 24.217], [1.478, 4.373, 18.22], [2.135, 8.67, 21.0], [1.157, 6.895, 22.83], [7.576, 6.233, 19.698], [1.155, 10.396, 22.83], [5.801, 7.07, 20.044], [2.625, 10.396, 24.22], [9.171, 8.645, 24.586], [5.077, 1.464, 20.989], [5.802, 5.741, 15.918], [3.92, 1.646, 24.592], [3.886, 3.392, 22.635], [9.83, 1.816, 17.81], [6.405, 6.896, 22.833], [1.484, 5.143, 24.643], [0.042, 8.646, 23.116], [5.297, 5.143, 23.119], [7.604, 0.187, 20.444], [2.504, 2.07, 20.754], [0.512, 5.266, 20.964], [9.127, 10.396, 22.629], [5.309, 5.201, 20.976], [3.63, 0.002, 19.205], [6.731, 8.644, 24.646], [9.681, 3.32, 19.293], [9.522, 0.051, 18.688], [1.478, 1.649, 24.645], [2.836, 4.635, 20.339], [5.045, 9.329, 16.749], [10.148, 7.563, 16.034], [3.924, 5.144, 24.588], [9.171, 1.64, 24.589], [7.891, 6.109, 15.317], [8.069, 2.601, 17.302], [9.38, 5.076, 17.228], [1.727, 7.112, 18.712], [3.906, 6.96, 19.345], [5.293, 6.003, 13.861], [9.566, 5.846, 15.699], [2.122, 7.615, 13.507], [0.487, 0.28, 15.38], [9.67, 0.587, 11.706], [5.776, 7.534, 16.326], [9.958, 8.822, 20.855], [2.309, 4.548, 16.695], [5.699, 5.798, 11.484], [4.189, 6.293, 12.526], [0.086, 1.375, 16.043], [6.769, 1.568, 14.472], [0.493, 0.229, 14.001], [0.597, 8.414, 15.504], [9.355, 10.403, 20.487], [3.011, 7.499, 18.36], [1.174, 5.433, 15.674], [9.822, 4.783, 14.182], [3.604, 0.227, 16.302], [3.473, 7.616, 13.734], [3.874, 5.406, 16.634]]}, "structure_after_r2SCAN": {"cell_angstrom": [10.5, 10.5, 30.0], "elements": "Si O O Si Si Si Si O O Si Si O Si O O O O O O Si O O Si O O O O Si O Si O Si O O O O O O Si O O O Si O Si O Si Si O Si O Si Si O O Si O O O O O O O Si O Si O O O O O O O O O Hf Hf Hf O O O Hf O Hf O Hf O Hf Hf Hf O O O Hf O O Hf Hf O O Hf Hf O O O Hf O O Hf O O Hf O O O O O Hf Hf O O Hf O O Hf O O Hf Hf O O O O O O O O O O O Hf O O O O O O O O O Mo B B O O O Mo O Mo O O O B Mo B O O O O O", "tags": "00011000001101010111011001100101111101110100111110001101111001001010101012121222221222212211211211212121112211121121212211221222211121121121112211111111111111111111111111", "positions_angstrom": [[0.76, 0.581, 6.047], [4.452, 4.374, 8.213], [8.65, 3.185, 6.936], [3.894, 3.35, 12.178], [9.598, 5.145, 10.583], [4.683, 7.5, 6.746], [5.706, 1.906, 6.139], [0.191, 9.733, 6.754], [2.17, 0.05, 5.394], [8.631, 1.666, 6.347], [7.0, 6.867, 10.826], [2.609, 5.734, 9.284], [9.533, 9.768, 7.896], [9.483, 2.348, 13.683], [4.379, 6.017, 6.134], [1.732, 7.276, 12.6], [1.183, 1.844, 6.972], [1.682, 0.122, 10.98], [9.539, 3.987, 11.688], [6.92, 0.194, 13.861], [5.341, 3.475, 5.875], [4.153, 9.966, 11.574], [6.402, 3.22, 14.128], [3.704, 10.429, 7.649], [3.813, 7.754, 8.102], [1.779, 2.285, 18.559], [0.425, 6.043, 10.751], [9.352, 4.511, 7.54], [2.787, 3.875, 6.236], [9.172, 3.84, 13.254], [4.206, 8.718, 5.756], [9.701, 0.806, 13.328], [10.205, 10.073, 9.311], [7.61, 4.136, 13.53], [8.522, 10.352, 13.876], [6.507, 0.222, 12.254], [7.197, 1.58, 5.597], [6.527, 8.344, 11.325], [3.268, 4.276, 9.284], [8.486, 6.275, 11.011], [8.646, 0.603, 7.589], [3.985, 3.816, 10.638], [1.56, 3.396, 7.184], [2.054, 3.38, 8.729], [3.194, 7.212, 9.499], [3.324, 4.831, 12.768], [0.964, 7.486, 11.189], [3.154, 0.694, 11.17], [4.108, 7.088, 10.836], [7.62, 7.162, 7.895], [9.89, 1.242, 5.354], [4.726, 0.668, 8.68], [5.751, 9.797, 11.178], [3.09, 1.954, 12.227], [8.622, 8.436, 7.892], [0.146, 10.156, 10.841], [6.845, 6.795, 9.242], [3.754, 1.324, 9.79], [5.266, 3.209, 12.964], [9.582, 4.357, 9.136], [0.354, 4.46, 6.904], [10.392, 8.661, 11.444], [4.675, 0.869, 5.42], [4.265, 4.461, 6.589], [5.758, 10.232, 9.582], [3.661, 10.243, 6.024], [1.898, 8.06, 9.976], [8.454, 5.859, 7.311], [2.108, 8.572, 14.603], [5.608, 1.663, 7.756], [6.053, 9.84, 14.844], [6.298, 7.531, 7.008], [4.755, 3.252, 18.468], [7.366, 2.101, 24.743], [6.013, 9.228, 21.134], [5.928, 2.1, 23.217], [3.56, 1.754, 17.839], [0.683, 5.595, 23.213], [7.04, 10.848, 22.93], [9.81, 5.594, 24.681], [4.514, 7.355, 22.737], [0.678, 2.099, 23.214], [3.886, 8.594, 17.436], [5.925, 9.101, 23.222], [4.512, 10.853, 22.734], [8.513, 10.848, 24.315], [9.772, 3.839, 22.729], [2.704, 7.053, 20.772], [8.516, 7.347, 24.315], [8.516, 3.844, 24.313], [0.523, 1.795, 21.044], [6.472, 9.075, 18.692], [4.554, 9.105, 24.695], [5.06, 3.837, 20.517], [6.002, 3.767, 15.592], [9.766, 7.349, 22.73], [3.368, 0.472, 21.079], [6.34, 10.793, 19.778], [2.114, 9.1, 24.742], [3.031, 3.269, 16.237], [3.263, 7.349, 24.319], [1.692, 3.895, 20.201], [7.049, 3.848, 22.922], [6.434, 1.044, 17.843], [7.062, 3.662, 19.498], [8.544, 4.922, 18.941], [1.799, 3.847, 22.922], [7.371, 5.595, 24.742], [6.634, 3.051, 17.523], [7.116, 5.184, 17.485], [0.975, 9.927, 16.153], [3.265, 3.847, 24.316], [1.981, 4.854, 18.235], [2.755, 9.11, 21.136], [1.792, 7.349, 22.929], [8.106, 6.652, 19.683], [1.79, 10.85, 22.928], [6.363, 7.496, 20.145], [3.261, 10.85, 24.319], [9.806, 9.099, 24.685], [5.652, 1.872, 21.057], [6.242, 6.062, 15.974], [4.556, 2.1, 24.691], [4.521, 3.846, 22.733], [10.382, 2.256, 17.862], [7.041, 7.35, 22.931], [2.119, 5.597, 24.742], [0.677, 9.1, 23.215], [5.932, 5.597, 23.218], [8.191, 0.57, 20.537], [3.04, 2.465, 20.833], [1.129, 5.7, 21.069], [9.762, 10.85, 22.728], [5.895, 5.632, 21.07], [4.222, 0.399, 19.284], [7.366, 9.098, 24.745], [10.249, 3.81, 19.295], [10.129, 0.524, 18.784], [2.113, 2.103, 24.743], [3.412, 5.026, 20.359], [5.491, 9.65, 16.847], [10.534, 7.857, 15.554], [4.56, 5.598, 24.687], [9.806, 2.094, 24.688], [8.264, 6.36, 15.192], [8.607, 3.002, 17.37], [9.827, 5.522, 17.143], [2.26, 7.542, 18.892], [4.464, 7.374, 19.463], [5.485, 5.955, 13.978], [9.956, 6.106, 15.527], [2.505, 7.894, 13.534], [0.721, 0.57, 15.43], [9.775, 0.677, 11.712], [6.273, 7.852, 16.371], [10.602, 9.305, 20.951], [2.726, 4.936, 16.667], [6.05, 5.803, 11.604], [4.504, 6.236, 12.562], [0.512, 1.74, 16.044], [6.878, 1.73, 14.36], [0.579, 0.377, 14.053], [1.057, 8.775, 15.44], [9.959, 10.87, 20.59], [3.534, 7.88, 18.503], [1.55, 5.683, 15.551], [10.096, 4.857, 14.126], [4.102, 0.616, 16.428], [3.883, 7.755, 13.398], [4.283, 5.808, 16.635]]}, "run_times": ["melt and quench of 2 cells with the learned potential PET-MAD, 64 runs (170 atoms): 2,168 to 5,358 s each on 4 vCPUs (AMD EPYC, Intel Xeon).", "r²SCAN relaxation, 128 runs (170 atoms): 112 to 1,341 s each on 16 vCPUs (AMD EPYC, Intel Xeon).", "HSE06 single point, 4 runs (170 atoms): 652 to 922 s each on 16 vCPUs (AMD EPYC, Intel Xeon)."]}